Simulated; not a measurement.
{"formula": "Ag2S2O7", "space_group": "C2/m", "property": "refractive index and optical absorption", "method": {"name": "r²SCAN by independent particles, moved to HSE06's gap, without excitons, local fields, phonons or spin–orbit coupling", "program": "dft", "known_error": "In our tests on 54 crystals with direct gaps over 1.2 eV, it missed the refractive index measured below the gap by 3% on average, while Abbe numbers were about a quarter too high, and absorption near the edge was often only half the measured."}, "notes": ["The remaining notes are on the crystal's structure and ground state.", "r²SCAN puts Cu's and Ag's filled d levels too high, so such a compound's gap is typically 0.8 to 1.5 eV too narrow, and can close."], "caution": "The crystal's structure or ground state is in some doubt; see the notes after the results.", "structure": {"cell": {"a": 7.019, "b": 9.334, "c": 4.738, "beta": 100.05}, "sites": [["Ag", "4g", 0, 0.3024, 0], ["S", "4i", 0.213, 0, 0.4194], ["O", "2c", 0, 0, 0.5], ["O", "4i", 0.3428, 0, 0.6938], ["O", "8j", 0.221, 0.1308, 0.256]], "relaxed_in": "r²SCAN", "starting_structure": "a calculated one from the Alexandria database"}, "values": {"refractive_index_at_long_wavelengths": 1.7, "electronic_permittivity": 2.89, "refractive_index_at_589_nm": 1.72, "refractive_index_at_589_nm_by_polarisation": {"along c": 1.71, "along b": 1.72, "perpendicular to the bc plane": 1.72}, "birefringence_at_long_wavelengths": 0.01, "birefringence_at_589_nm": 0.011, "abbe_number": 54, "onset_of_direct_absorption_at_1_per_μm_eV": 5.19, "onset_above_band_gap_eV": 1.12, "onset_of_direct_absorption_at_10_per_μm_eV": 6.35, "direct_absorption_at_589_nm_per_μm": 0, "efficiency_of_an_ideal_solar_cell_0.5_μm_thick_by_direct_absorption_percent": 0.0}, "ground_state": {"method": "r²SCAN", "program": "dft", "energy_above_hull_meV_per_atom": 60, "magnetic_order": "none"}, "notes_on_the_results": {"notes": ["Every transition is moved up by 1.53 eV, which makes the least direct gap 4.65 eV, as in HSE06. The band gap in HSE06 is 4.08 eV, and without phonons nothing is absorbed between the two.", "The transition across r²SCAN's least direct gap, at Γ, is forbidden or nearly so: its Kane energy 2|p|²/m is under 0.01 eV. The first transition at that point whose mean Kane energy is 1 eV or more lies 3.05 eV higher.", "Direct absorption that is under 1 per μm, but can still matter in a thick piece, begins at the least direct gap of 4.65 eV.", "Some polarisation reaches 1 per μm at 5.01 eV, and at 5.28 eV all of them do, a spread of 0.27 eV. The first polarisation lies along b and the last at 37° from a, 90° apart.", "Up to 12 eV, the mean ε₂, smoothed by 0.1 eV, has peaks of 1.2 at 7.0 eV and 3.0 at 10.5 eV.", "The onsets share the error of HSE06's gap. In our tests on crystals other than halides to which it gave 4 to 6 eV, HSE06 missed 14 measured band gaps by 0.4 eV on average, nearly always too narrow, and 28 edges of absorption by as much, either way.", "The remaining notes are on the crystal's structure and ground state.", "The crystal lies 60 meV per atom above another structure of this formula, one from the Materials Project in space group P-1."]}, "run_times": {"this_property": ["HSE06 single point with band energies (11 atoms, 75 k-points, bands at 6 k-points): 16 s on 16 vCPUs (AMD EPYC).", "r²SCAN single point with independent-particle optics (11 atoms, 120 k-points, 60-point k-mesh for the optics, 80 bands, k·p interpolation between the k-points): 35 s on 4 vCPUs (Intel Xeon).", "r²SCAN single point with independent-particle optics (11 atoms, 120 k-points, 1 k-point for the optics, 18 empty bands): 15 s on 4 vCPUs (Intel Xeon).", "Together these used 7.6 vCPU-minutes."]}}